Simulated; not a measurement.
{"formula": "VPdAsO", "space_group": "P4/nmm", "property": "band gap", "method": {"name": "HSE06, without phonons or spin–orbit coupling", "program": "dft", "known_error": "In our tests HSE06 left no gap in two magnets that are measured to have one of about 1 eV or more."}, "notes": ["The calculation keeps the crystal's symmetry, so it could miss a gap that needs orbitals or charges to order, or atoms to pair.", "The remaining notes are on the crystal's structure and ground state.", "r²SCAN can give a metal moments that are too large, or that the real one lacks, and can choose the wrong order."], "structure": {"origin_choice": 2, "cell": {"a": 3.637, "c": 9.072}, "sites": [["V", "2c", 0.25, 0.25, 0.4008], ["Pd", "2a", 0.75, 0.25, 0], ["As", "2c", 0.25, 0.25, 0.8028], ["O", "2b", 0.75, 0.25, 0.5]], "relaxed_in": "r²SCAN", "starting_structure": "a calculated one from the Open Quantum Materials Database"}, "values": {"band_gap_eV": 0.0}, "ground_state": {"method": "r²SCAN", "program": "dft", "energy_above_hull_meV_per_atom": 412, "band_gap_eV": 0.0, "magnetic_order": "antiferromagnetic"}, "run_times": {"this_property": ["HSE06 single point with band energies (16 atoms, 98 k-points, bands at 9 k-points, spin-polarised): 1.8 min on 16 vCPUs (AMD EPYC).", "HSE06 single point with band energies (16 atoms, 98 k-points, bands at 9 k-points, spin-polarised): 69 s on 32 vCPUs (AMD EPYC).", "PBEsol+U single point, 6 runs (16 atoms, 16 k-points, spin-polarised): 8 to 15 s each on 4 vCPUs (AMD EPYC), summing to 66 s.", "PBEsol+U search for the lowest filling of the orbitals (16 atoms, 16 k-points, spin-polarised, light settings): 55 s on 4 vCPUs (AMD EPYC).", "Together these used 73 vCPU-minutes."]}}